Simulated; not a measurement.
{"formula": "ZrMoO4", "space_group": "I4_1/amd", "property": "electronic permittivity and Born charges", "method": {"name": "HSE06 perturbation theory, with the ions held, on the structure from r²SCAN+U (U = 2.7 eV on Mo), in its magnetic order", "program": "dft", "known_error": "In our tests of HSE06 on 15 magnetic insulators, beside four in which it gave no value or didn't finish, the electronic permittivity was typically 6% from the measured one, and no crystal's mean error was much over 10%, except in two compounds of Eu, whose values were 20 and 51% too high, but no tested crystal had a moment on a 4d or 5d metal."}, "notes": ["The indices and the reflectance, at normal incidence, hold well below the gap and above the vibrations, and the polarisability is by Clausius and Mossotti's relation. A single permittivity is a mean over directions, and the single index and the reflectance follow from the mean electronic permittivity. The principal indices are listed lowest first, and the birefringence is their spread.", "Tensors have x along a and y in the plane of a and b, and a Born tensor is that of the atom at its site's listed position, with a row for each direction of the field.", "The remaining notes are on the crystal's structure and ground state.", "The gap in r²SCAN+U may be too narrow, but a U on Mo or W can also open a gap in a crystal that is really a metal.", "r²SCAN+U can choose the wrong magnetic order, or give one to a crystal that really has none."], "caution": "Some of these results are doubtful; see the notes after them.", "structure": {"origin_choice": 2, "cell": {"a": 5.018, "c": 10.034}, "sites": [["Zr", "4a", 0, 0.75, 0.125], ["Mo", "4b", 0, 0.25, 0.375], ["O", "16f", 0.2562, 0, 0]], "relaxed_in": "r²SCAN+U (U = 2.7 eV on Mo)", "starting_structure": "a calculated one from the Alexandria database"}, "values": {"electronic_permittivity": 5.8, "refractive_index": 2.41, "principal_refractive_indices": [2.4, 2.4, 2.426], "birefringence": 0.026, "reflectance_below_the_gap": 0.171, "electronic_polarisability_Å3_per_formula_unit": 9.28, "electronic_permittivity_tensor": [[5.76, 0, 0], [0, 5.76, 0], [0, 0, 5.89]], "born_charges_e": [{"site": "Zr", "mean": 5.66, "tensor": [[5.81, 0, 0], [0, 5.81, 0], [0, 0, 5.36]]}, {"site": "Mo", "mean": 5.14, "tensor": [[4.99, 0, 0], [0, 4.99, 0], [0, 0, 5.44]]}, {"site": "O", "mean": -2.7, "tensor": [[-2.72, 0, 0], [0, -2.68, -0.24], [0, -0.2, -2.7]]}]}, "ground_state": {"method": "r²SCAN+U", "program": "dft", "energy_above_hull_meV_per_atom": 46, "magnetic_order": "ferromagnetic"}, "notes_on_the_results": {"notes": ["The structure's stability wasn't tested in HSE06. In r²SCAN+U a vibration at Γ is imaginary, at 64i cm⁻¹.", "The remaining notes are on the crystal's structure and ground state.", "The gap depends on the magnetic order: on the k-points of the final runs in r²SCAN+U, an order with opposed spins at +1.4 meV per Mo has a gap about 0.4 eV wider than the given order's.", "A U works against bonds between atoms of Mo or W, and favours moments in their place. In this crystal, atoms of Mo or W have moments, and their polyhedra share edges or faces. Not all such neighbours really bond. But if these do, their moments, their couplings and the gap may be false, and a form with shorter bonds may be more stable. An oxide may also seem much more stable than it is: of 36 with such moments, the U lowered the energy above the hull in 28, and by over 100 meV per atom in 11."]}, "run_times": {"this_property": ["HSE06 single point (12 atoms, 16 k-points, spin-polarised): 19 s on 16 vCPUs (AMD EPYC).", "HSE06 DFPT permittivity and Born charges with their ground state (12 atoms, 16 k-points, further k-points of its own for the field's response, spin-polarised): 1.9 min on 16 vCPUs (AMD EPYC).", "Together these used 35 vCPU-minutes."]}}